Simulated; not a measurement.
{"formula": "CuGaTe1.792S0.208", "space_group": "I-42d", "property": "random alloy", "of": {"alloy": "CuGa(Te1-xSx)2", "x": 0.104}, "method": {"name": "r²SCAN+rVV10 on a special quasirandom cell of 96 atoms, at 0 K and without the entropy of mixing; the gap is HSE06's without spin–orbit coupling, self-consistent on one k-point, plus what a dense mesh adds in the end members, and with degenerate band edges averaged", "program": "The DFT code, and icet 4.0 for the arrangement", "known_error": "In our tests on 14 alloys of tetrahedral semiconductors, the gap (with spin–orbit coupling, where that was calculated) was on average 0.2 eV narrower than the measured one (mostly at low temperature); and outside the nitrides the bowing was on average 0.1 eV off, and usually too small."}, "notes": ["The distances are means over each shared site's 4 nearest atoms.", "The formation energy is relative to fcc Cu, α-Ga, trigonal Te and orthorhombic S₈.", "Coordinates of k are in the reciprocal axes of the conventional cell."], "structure": {"cell": {"a": 5.927, "c": 11.8}, "sites": [["Cu", "4a", 0, 0, 0], ["Ga", "4b", 0, 0, 0.5], [{"Te": 0.896, "S": 0.104}, "8d", 0.2393, 0.25, 0.125]], "relaxed_in": "r²SCAN+rVV10", "starting_structure": "one between the relaxed CuGaTe2 and CuGaS2, both begun in the structure of CuGaTe2, which is a calculated one from the Materials Project"}, "values": {"band_gap_eV": 1.3, "band_gap_with_spin_orbit_eV": 1.16, "gap_type": "direct", "valence_top_at": "Γ", "conduction_bottom_at": "Γ", "gaps_to_the_conduction_edge_at_other_points_eV": {"zone-boundary point k = (0.5, 0.5, 0)": 1.57, "zone-boundary point k = (0, 0, 1)": 1.79}, "bowing_at_this_x_eV": 1.94, "bowing_with_spin_orbit_eV": 1.73, "end_members_gaps_in_this_structure_eV": {"CuGaTe2": 1.39, "CuGaS2": 2.2}, "mixing_energy_meV_per_atom": 17.1, "interaction_parameter_eV_per_shared_site": 0.367, "formation_energy_eV_per_atom": -0.344, "density_g_per_cm3": 5.91, "volume_Å3_per_atom": 25.91, "volume_above_vegards_law_percent": 0.0, "mean_nearest_neighbour_distances_Å": {"Cu–Te": 2.56, "Cu–S": 2.3, "Ga–Te": 2.63, "Ga–S": 2.37}}, "ground_state": {"method": "r²SCAN+rVV10", "program": "dft", "energy_above_hull_meV_per_atom": 17}, "notes_on_the_results": {"notes": ["The gap with spin–orbit coupling is HSE06's, less the 0.14 eV that the coupling takes from r²SCAN+rVV10's gap in this cell.", "The structure is the supercell's average, in CuGaTe2's symmetry, and the atoms lie up to 0.38 Å from its sites. A learned potential took the relaxation's first steps, and DFT finished it."]}, "run_times": {"this_property": ["r²SCAN+rVV10 single point, 4 runs (8 atoms): from 6 s (75 k-points) to 12 s (75 k-points, spin-polarised) on 4 vCPUs (AMD EPYC), summing to 37 s.", "r²SCAN+rVV10 relaxation (8 atoms, 5×5×5 k-mesh, 5 steps): 11 s on 4 vCPUs (AMD EPYC).", "r²SCAN+rVV10 single point with band energies, 2 runs (8 atoms, 147 k-points): 7 s (bands at 3 k-points) and 17 s (bands at 70 k-points) on 4 vCPUs (AMD EPYC).", "r²SCAN+rVV10+SOC single point with band energies, 2 runs (8 atoms, 75 k-points): 14 s (bands at 8 k-points) and 35 s (with a search for the band edges over many further k-points) on 16 vCPUs (Intel Xeon).", "The learned potential PET-MAD, first guess at the structure, which DFT may not use (8 atoms): 16 s on 4 vCPUs (AMD EPYC).", "r²SCAN+rVV10 single point, 4 runs (8 atoms): from 9 s (75 k-points, spin-polarised) to 14 s (96 k-points) on 4 vCPUs (AMD EPYC), summing to 42 s.", "r²SCAN+rVV10 relaxation (8 atoms, 75 k-points, 6 steps): 10 s on 4 vCPUs (AMD EPYC).", "r²SCAN+rVV10 relaxation (96 atoms, 2×2×2 k-mesh, 5 steps): 3.2 min on 16 vCPUs (AMD EPYC).", "r²SCAN+rVV10 single point with band energies, 4 runs (8 atoms): from 6 s (12 k-points, bands at 3 k-points) to 12 s (75 k-points, bands at 61 k-points) on 4 vCPUs (AMD EPYC), summing to 34 s.", "r²SCAN+rVV10 single point with band energies (96 atoms, 1 k-point, bands at 4 k-points): 53 s on 16 vCPUs (AMD EPYC).", "The learned potential PET-MAD, relaxations of the shaken end members, with the choice of their supercell (96 atoms): 2.3 min on 4 vCPUs (AMD EPYC).", "HSE06 single point with band energies, 4 runs (8 atoms, bands at 3 k-points): from 14 s to 22 s (both of those: 12 k-points) on 16 vCPUs (AMD EPYC), summing to 76 s.", "icet and the learned potential PET-MAD, search for a special quasirandom structure, and its relaxation to start DFT from (96 atoms): 65 s on 4 vCPUs (AMD EPYC).", "r²SCAN+rVV10+SOC single point with band energies, 2 runs (8 atoms, 12 k-points, bands at 3 k-points): 13 to 23 s each on 4 vCPUs (AMD EPYC).", "r²SCAN+rVV10+SOC single point with band energies (96 atoms, 1 k-point, bands at 1 k-point): 2.5 min on 16 vCPUs (AMD EPYC).", "HSE06 single point with unfolded bands (96 atoms, 1 k-point, bands at 3 k-points): 68 min on 32 vCPUs (AMD EPYC).", "Together these used 39 vCPU-hours.", "Of these, the runs added for a random alloy's supercell (methods run: r²SCAN+rVV10, a learned potential, HSE06, r²SCAN+rVV10+SOC) used 39 vCPU-hours.", "A calculation may also rest on runs that weren't added for it.", "Its runs, timed or not, include those on its pure end members."]}}